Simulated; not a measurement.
{"formula": "Sc4Pd5Zn", "space_group": "P4/mmm", "property": "orbital make-up of the electronic states", "method": {"name": "r²SCAN, with Löwdin's projections of the states", "program": "our DFT code", "known_error": "In our tests on 61 crystals, our DFT code and VASP agreed within 0.05 eV on a centre and 1 point on a share nine times in ten, but another choice of orbitals often changes a share by 10 to 60% of itself, and typically moves a centre by 0.1 eV, or by 0.3 for an early metal's d and 0.7 for a metal's p."}, "notes": ["Our DFT code projects the states on free atoms' orbitals, made orthogonal by Löwdin's method, and our own script averages over energy, so counts and shares are approximate.", "A shell's centre is the mean energy of the middle 80% of its filled states, over all its element's atoms, and its marks are the means around their 10% and 90% points. Its count includes its share of the bonds, so a formally empty shell has one too.", "In our tests against measurement (in arXiv:1505.05245 and arXiv:2007.11150), r²SCAN put the d states of Zn and Cd 1.6 to 3.2 eV too high.", "Energies are from the Fermi level, and states are counted down to −12 eV, or −17 for Sc 3d and Zn 3d. A shell may have gaps between its marks, so its centre is a mean and needn't be a level. Weight in a distant band can pull a mark far out, and the centre too.", "Densities of states are of both spins, and are converged to about 5%, except beside narrow peaks and in dips. Those at the Fermi level are averaged over about 0.1 eV, so beside a steep edge they take in its tail.", "The rest of the states lies in shells that aren't named, such as most elements' outer s, or in no orbital, as between the atoms. Most metals' empty p shells aren't projected on, so their neighbours' counts and shares take in part of that weight.", "The d shell of Sc is wide enough to take in part of the neighbours' states, so its weight in the filled states and at the Fermi level can be too high."], "structure": {"cell": {"a": 3.27, "c": 15.972}, "sites": [["Sc", "2g", 0, 0, 0.1046], ["Sc", "2g", 0, 0, 0.3135], ["Pd", "1c", 0.5, 0.5, 0], ["Pd", "2h", 0.5, 0.5, 0.2107], ["Pd", "2h", 0.5, 0.5, 0.4123], ["Zn", "1b", 0, 0, 0.5]], "relaxed_in": "r²SCAN", "starting_structure": "a calculated one from the Alexandria database"}, "values": {"filled_shells": {"Sc 3d": {"electrons_per_atom": 1.7, "centre_eV": -2.47, "lower_mark_eV": -4.5, "upper_mark_eV": -0.3}, "Pd 4d": {"electrons_per_atom": 9.3, "centre_eV": -3.61, "lower_mark_eV": -4.6, "upper_mark_eV": -2.4}, "Zn 3d": {"electrons_per_atom": 10.0, "centre_eV": -7.56, "lower_mark_eV": -7.7, "upper_mark_eV": -7.1}}, "states_at_the_fermi_level_per_eV_per_atom": 0.51, "mean_states_per_eV_per_atom_in_ranges_from_the_fermi_level": {"−1.5 to 0 eV": 0.44, "−0.3 to 0 eV": 0.51, "0 to 0.3 eV": 0.48, "0 to 1.5 eV": 0.89}, "shares_at_the_fermi_level_percent": {"Sc 3d": 49, "Pd 4d": 17, "the rest": 35}, "states_at_the_fermi_level_per_eV_per_atom_of_its_element": {"Sc 3d": 0.62, "Pd 4d": 0.17, "Zn 3d": 0.004}}, "ground_state": {"method": "r²SCAN", "program": "our DFT code", "energy_above_hull_meV_per_atom": 15, "magnetic_order": "none"}, "notes_on_the_results": {"notes": ["Within 1.5 eV of the Fermi level the density of states, per eV and atom and averaged over about 0.1 eV, is highest (1.46) at +1.15 eV. Within 1.5 eV of the Fermi level it is lowest (0.28) at the lower end of that range."]}, "run_times": {"this_property": ["Our DFT code, r²SCAN single point with density of states (10 atoms, 363 k-points, 2,000-point k-mesh for the density of states): 18 s on 16 vCPUs (AMD EPYC)."]}}